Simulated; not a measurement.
{"formula": "C2H10Li2N2O8S2", "space_group": "C2/c", "property": "Seebeck coefficient against doping and temperature", "of": {"carriers": "electrons"}, "method": {"name": "Boltzmann equation at a constant relaxation time, on HSE06's bands with spin–orbit coupling, as our own script fitted them to its levels and r²SCAN's", "program": "The DFT code and BoltzTraP2 26.3.1", "known_error": "In our only tests with gaps over 1 eV in r²SCAN, on three oxides and TiCoSb, whose gaps reach 2.2 eV, it fell short of all 14 measured coefficients, typically by a third. Our checks add no k-points between the lines that a note describes, so a value can occasionally be off by several times what they show, above all where many bands cross near an edge, as in a supercell."}, "notes": ["Each mass is that of one parabolic band with as many electrons and the same conductivity or Seebeck coefficient.", "The values without an axis are for grains of all orientations side by side. In so low a symmetry the axes are the conductivity's principal ones, which are found anew at each doping and temperature.", "While one sign of carrier conducts, the coefficient depends on how the relaxation time changes with energy, and not on its length. The second set of values has scattering in proportion to the density of states, which in doped crystals missed measurements by more, nearly always falling short, and sometimes had the wrong sign.", "The highest power factor is sought among the dopings of 10¹⁷ to 10²¹ per cm³ that give the coefficient the carriers' own sign, and leave the Fermi level within 0.5 eV of the gap.", "Doping only moves the Fermi level in the static crystal's bands, which is crude at 10²¹ per cm³. Phonon drag and polarons are left out, and whether the crystal can be so doped or so heated isn't calculated.", "The remaining notes are on the crystal's structure and ground state.", "The gap in r²SCAN+rVV10 is typically 20 to 30% too narrow, by our tests."], "structure": {"cell": {"a": 18.25, "b": 4.819, "c": 10.123, "beta": 99.85}, "sites": [["Li", "8f", 0.2469, 0.0544, 0.1494], ["C", "8f", 0.0127, 0.4904, 0.0753], ["O", "8f", 0.0883, 0.0312, 0.7872], ["O", "8f", 0.1592, 0.0262, 0.0133], ["O", "8f", 0.1639, 0.3658, 0.3674], ["O", "8f", 0.2234, 0.0637, 0.8225], ["N", "8f", 0.0948, 0.4855, 0.6068], ["H", "8f", -0.0024, 0.2912, 0.1148], ["H", "8f", 0.0111, 0.3424, 0.8726], ["H", "8f", 0.113, 0.2926, 0.5827], ["H", "8f", 0.1134, 0.4844, 0.2083], ["H", "8f", 0.1198, 0.3655, 0.0561], ["S", "8f", 0.1574, 0.0576, 0.3705]], "relaxed_in": "r²SCAN+rVV10", "starting_structure": "a measured one from the Crystallography Open Database"}, "values": {"net_doping_per_cm3": [1e+18, 1e+19, 1e+20, 1e+21], "seebeck_coefficient_microvolt_per_K": {"300 K": [-513, -317, -134, null], "600 K": [-594, -396, -203, null], "900 K": [-642, -444, -250, null]}, "seebeck_coefficient_with_scattering_by_density_of_states_microvolt_per_K": {"300 K": [-478, -282, -106, null], "600 K": [-560, -362, -173, null], "900 K": [-606, -408, -215, null]}, "seebeck_coefficient_by_axis_microvolt_per_K": {"best conducting": {"300 K": [-512, -315, -133, -31], "600 K": [-595, -397, -205, -61], "900 K": [-644, -446, -251, null]}, "second": {"300 K": [-512, -315, -133, null], "600 K": [-593, -395, -202, null], "900 K": [-637, -439, null, null]}, "third": {"300 K": [-526, -328, -137, null], "600 K": [-594, -396, null, null], "900 K": [null, null, null, null]}}, "conductivity_over_relaxation_time_1e18_per_ohm_m_s": {"300 K": [0.029, 0.29, 2.9, null], "600 K": [0.029, 0.29, 2.9, null], "900 K": [0.028, 0.28, null, null]}, "conductivity_over_relaxation_time_by_axis_1e18_per_ohm_m_s": {"best conducting": {"300 K": [0.045, 0.45, 4.5, 42], "600 K": [0.044, 0.44, 4.4, 42], "900 K": [0.043, 0.43, 4.3, null]}, "second": {"300 K": [0.033, 0.33, 3.3, null], "600 K": [0.033, 0.33, 3.2, null], "900 K": [0.031, 0.31, null, null]}, "third": {"300 K": [0.0096, 0.097, 1.0, null], "600 K": [0.0099, 0.099, null, null], "900 K": [null, null, null, null]}}, "fermi_level_above_the_conduction_band_bottom_eV": {"300 K": [-0.09, -0.03, 0.06, 0.33], "600 K": [-0.23, -0.11, 0.03, 0.32], "900 K": [-0.4, -0.21, -0.02, 0.31]}, "conductivity_mass_in_electron_masses": {"300 K": [0.96, 0.96, 0.96, null], "600 K": [0.98, 0.98, 0.98, null], "900 K": [1.0, 1.0, null, null]}, "seebeck_mass_in_electron_masses": {"300 K": [1.2, 1.2, 1.1, null], "600 K": [1.1, 1.1, 1.1, null], "900 K": [1.1, 1.1, null, null]}, "highest_power_factor_over_relaxation_time_1e10_W_per_m_K2_s": {"300 K": null, "600 K": null, "900 K": null}, "doping_at_that_power_factor_per_cm3": {"300 K": null, "600 K": null, "900 K": null}, "seebeck_coefficient_at_that_power_factor_microvolt_per_K": {"300 K": null, "600 K": null, "900 K": null}, "gap_of_these_bands_eV": 7.81}, "ground_state": {"method": "r²SCAN+rVV10", "program": "dft", "energy_above_hull_meV_per_atom": 52, "magnetic_order": "none"}, "notes_on_the_results": {"notes": ["The bands are r²SCAN's, corrected by a fit to HSE06's own levels at 36 k-points. Near the edges the fit misses a point that is left out of it by about 1 meV, on average.", "The bands have a gap of 7.81 eV, against a gap of 6.58 eV in r²SCAN with spin–orbit coupling.", "Within 0.3 eV of their bottom, the conduction bands have minima at Γ (one valley) and at the zone-boundary point k = (1, 0, 0) (one valley, 0.30 eV higher). Here k is in the reciprocal axes of the conventional cell. Valleys with a barrier of under 15 meV between them count as one. Where two bands cross, the interpolation can make the crossing look like a valley.", "The sums count the calculated bands' states within 1.2 eV of the band edges, with BoltzTraP2's limit on the Fermi function's argument (fd._FD_XMAX) set to 60. For the second set, our script finds the mean squared velocity at each energy in bins of 0.005 meV, on up to eight randomly shifted k-meshes.", "BoltzTraP2 interpolated the bands from 1,316 k-points that symmetry leaves distinct, and misses further points near the edges by about 1 meV. The crystal's lattice planes lie up to 10.0 Å apart, so each k-point near a band edge was put on a line of 16 across the zone, at right angles to those planes. As a check, the sums were repeated with lines of half as many, and with a Fourier series that is smoother from one line to the next, each time with other random shifts. That changes the given tables of Seebeck coefficients and conductivities by 5% or less, with a coefficient's size taken as at least 86 μV/K and at most 500. Any that it changes by over 5%, or doesn't give, is null, as is an axis's coefficient wherever its conductivity is. So is any mass or power factor that rests on one, or itself changes by over 10%, or whose best doping isn't settled."]}, "run_times": {"this_property": ["r²SCAN single point, 2 runs (52 atoms): 7 s (25 k-points) and 13 s (96 k-points) on 16 vCPUs (AMD EPYC).", "r²SCAN single point with band energies, 2 runs (52 atoms, 25 k-points): 10 s (bands at 14 k-points) and 18 s (bands at 62 k-points) on 16 vCPUs (AMD EPYC).", "r²SCAN+SOC single point with band energies, 7 runs (52 atoms, 25 k-points): from 14 s (bands at 6 k-points) to 1.7 min (bands at 54 k-points) on 16 vCPUs (Intel Xeon), summing to 6.1 min.", "Gaussian-process model of a hybrid's correction to the bands, 3 runs: 1 to 2 s each on 4 vCPUs (AMD EPYC), summing to 5 s.", "HSE06+SOC single point with band energies, 3 runs (52 atoms, 10 k-points, light settings): from 2.3 min (bands at 9 k-points) to 4.3 min (bands at 12 k-points) on 32 vCPUs (Intel Xeon), summing to 9.2 min.", "r²SCAN+SOC single point with band energies, 15 runs (52 atoms, 25 k-points): from 1.8 min to 5.7 min (both of those: bands at 79 k-points) on 16 vCPUs (Intel Xeon), summing to 58 min.", "BoltzTraP2, band interpolation and Boltzmann transport, 3 runs (52 atoms, 16 bands): from 29 s (668 irreducible k-points) to 37 s (1,316 irreducible k-points) on 4 vCPUs (AMD EPYC), summing to 1.7 min.", "BoltzTraP2, band interpolation and search for valleys (52 atoms, 16 bands, 144 irreducible k-points): 6 s on 4 vCPUs (AMD EPYC).", "Together these used 22 vCPU-hours."]}}